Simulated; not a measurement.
{"property": "capture of carriers at a defect's level", "host": "α-quartz SiO₂", "formula": "SiO2", "space_group": "P3_221", "defect": "C on a site of O next to Ge on a site of Si", "symbol": "C_O–Ge_Si", "level": "(0/-1)", "series": ["Capture at the levels of C_O–Ge_Si in α-quartz SiO₂", "Capture at the (0/-1) level of C_O in α-quartz SiO₂, alone and with a neighbouring defect", "Capture at the (0/-1) level of Ge_Si in α-quartz SiO₂, alone and with a neighbouring defect"], "method": "Every value is calculated by DFT, and not measured, in our plane-wave PAW DFT code. Each is under its method's name: the screened hybrid HSE06; DD-r²SCAN, which is r²SCAN with a share of 1/ε∞ = 0.417 of unscreened exact exchange; the middle-range hybrid HISS; or plain r²SCAN, whose gap is too narrow. The cell has 144 sites, on r²SCAN's lattice, with one mean-value k-point and smooth cutoffs centred on 510 eV (HSE06 and HISS) and 540 eV (DD-r²SCAN and r²SCAN). Each charge's start came from a search of many sites, shapes and spins in r²SCAN and HSE06, on an earlier build. HSE06 relaxed those starts. To find two states that a downhill path joins, one charge's structure is then given the other charge and relaxed. Each method relaxed both states at those spins, and followed each along the line through the minima, with closed shells kept unpolarised. Lower electronic states were searched for at both minima's structures, and not at the other points. The points take a looser SCF tolerance than the default, which moved a test's energy by under 0.2 meV. Where the carrier leaves its orbital on the defect, the difference of the two curves is extended as a straight line. Levels have Kumagai and Oba's correction (Phys. Rev. B 89, 195205), and count from that method's own band edges. The ions beyond the cell are added, as a second vibration that a point charge displaces, to the relaxation energies, Huang–Rhys factors, light, barriers and cross-sections. Cross-sections follow Alkauskas, Yan and Van de Walle (Phys. Rev. B 90, 075202), on each method's anharmonic curves. All take HSE06's electron–phonon coupling with the bands within 26 meV of the edge, uncorrected for the cell's charge, and a point charge's Sommerfeld factor at HSE06's harmonic mean mass. That analysis is by our own code. There is no spin–orbit coupling, dispersion term, vibrational entropy or narrowing of the gap by vibrations.", "lab_check": {"result": "This kind missed most of the marks that were set before it was compared with measurements. Only its levels passed. The figures are HSE06's, mostly for Si, Ge and GaN, and no gate oxide or silicon nitride was checked.", "levels": "Passed in HSE06 and DD-r²SCAN, and missed in the other two. 55 of 57 were found, and missed by 0.13 eV on average (10% of the gap), and by up to 0.67. DD-r²SCAN's missed by 0.13, HISS's by 0.18 and r²SCAN's by 0.28. Differences within a host missed by 0.14 eV, which is 90% of their mean size, though those over 0.2 eV had the right sign in 93% of pairs. The only three in oxides (Ga₂O₃ and ZnO) were all about 0.4 eV too shallow (34 to 71% of their depth). HSE06's gaps of GaN and AlN are 8% too narrow, and the other hybrids' 5 to 16% too wide. Oxides' gaps may be further off.", "relaxation_energies": "Missed. 20 were too large by 0.17 eV on average (53% of the measured mean), as an offset and not a factor, and the other hybrids' were larger still. In GaN about 0.07 eV of that comes from how the measured ones are defined. Changes within a host were good to 28%, and those over 0.1 eV had the right sign in 96% of pairs. Ten phonon energies were 37% too low, largely as they leave out the ions beyond the cell.", "light": "Missed. All 16 energies were too low, by 0.45 eV on average (17%; DD-r²SCAN's missed by 12% and HISS's by 11%) and by up to 1.3 in ZnO, though changes over 0.2 eV within a host all had the right sign. Ten widths in GaN were within 11% on average, but their order was unreliable.", "cross_sections": "Missed badly. 30 of 44 got a value. The 16 that release under three times their relaxation energy were off by a median factor of 10, and by up to 10⁵. The other 14 were off by a median factor of about 6,000, and by up to 10¹⁰ or more, nearly all too low, as were all 7 at attractive centres.", "barriers": "Missed. The cross-sections' own had a value for only 11, which missed by 0.02 eV on average, or as much as their size. Of the 16 classical barriers on the curves, 8 were under 0.1 eV, and the rest were 0.12 to 2.3 eV. So a high barrier or a small cross-section here doesn't show that the real capture is slow."}, "known_error": "A random sample, of 69 levels of 25 defects, was repeated in HSE06 in a cell about twice as large, at one k-point. In gaps over 2 eV the levels moved by 0.3% of the gap on average, the relaxation energies by 1.5% of their mean and the barriers by 5% of theirs. In narrower gaps those were 1.3%, 7% and 27%, the last mostly in a few cases. Cross-sections typically moved under twofold, but at worst by over 10⁵ (in Ge). By the later, fuller set of those repeats, about one in nine distances between the minima, and one in seven Huang–Rhys factors, moved by 10% or more. Searching 26 crossings in all coordinates changed their barriers by about 20% of their mean, and lowered 5 by over 0.1 eV. In a small cell, VASP's HSE06 repeated 172 sums of the two relaxation energies to 0.3% of their mean in the wider gaps, and to 0.5% in the narrower. In one more it ended in another electronic state, and was 55% higher. A barrier that rests on an extended curve is rough. Searching 61 defects again, with three times the random moves, found a lower state at 7 of their 183 stable charges (4%).", "definitions": "Q is the mass-weighted distance along the straight line from the higher charge's minimum (x = 0) to the lower's (x = 1). A charge's relaxation energy is its energy at the other's structure above its own minimum. Its phonon energy is from the cell's curvature along Q about that minimum, and its Huang–Rhys factor counts the phonons in its relaxation. A barrier on the curves is the least classical energy at which the two states meet, with the carrier at its band's edge. Tunnelling or a crossing off the line can make a real activation energy far lower, and a repulsive centre's field adds to it. Marcus's is (released − λ)²/4λ, for the mean relaxation energy λ, where the two are within twofold. A capture is inverted if it releases more than the final charge's relaxation energy. Light's energies are vertical ones, between the level and that band's edge. They're given where they lie in the gap and both charges keep the carrier on the defect, and don't show that it glows. A width is at half height, for a Gaussian. It takes one vibration along the line for all those in the cell, and so is narrower than they would give wherever soft and stiff ones both take part. A cross-section is for direct capture by many phonons alone, into one final structure, and is the coefficient over √(3kT/m), with the density-of-states mass. It leaves out capture through excited or hydrogen-like states, other vibrations, Auger capture and light, so a real one can be far larger. The carrier is taken to be in its band, though many oxides trap holes by themselves. A host's atom between the sites, with an empty site beside it, has sometimes just swung aside by about 1 Å, with its bonds whole. A small v is a vacancy.", "notes_with_values_in_HSE06_unless_they_name_another_method": ["Some of these results are doubtful; see the notes after them."], "band_gap_eV": {"HSE06": 7.82, "DD-r²SCAN": 10.58, "HISS": 8.97, "r²SCAN": 6.61}, "level_above_valence_band_eV": {"HSE06": 4.71, "DD-r²SCAN": 6.65, "HISS": 5.58, "r²SCAN": 3.81}, "distance_between_the_minima_u½Å": {"HSE06": 2.86, "DD-r²SCAN": 2.72, "HISS": 2.78, "r²SCAN": 2.71}, "longest_move_of_an_atom_Å": {"HSE06": 0.35, "DD-r²SCAN": 0.33, "HISS": 0.34, "r²SCAN": 0.33}, "part_of_each_relaxation_energy_from_ions_beyond_the_cell_eV": 0.33, "states": [{"charge": 0, "net_spin_μB": 2, "structure_in_HSE06": "One Ge lies on a 4-fold site of Si, with 3 O at 1.73 to 1.74 Å and 1 C at 1.86 Å. One C lies on a 2-fold site of O, with 1 Si at 1.80 Å and 1 Ge at 1.86 Å. Those two atoms are 1.86 Å apart.", "relaxation_energy_eV": {"HSE06": 1.35, "DD-r²SCAN": 1.35, "HISS": 1.37, "r²SCAN": 1.29}, "phonon_energy_meV": {"HSE06": 33, "DD-r²SCAN": 34, "HISS": 34, "r²SCAN": 33}, "Huang_Rhys_factor": {"HSE06": 34.0, "DD-r²SCAN": 33.0, "HISS": 33.0, "r²SCAN": 31.0}}, {"charge": -1, "net_spin_μB": 1, "structure_in_HSE06": "One Ge lies on a 4-fold site of Si, with 3 O at 1.78 Å and 1 C at 1.82 Å. One C lies 0.46 Å from a 2-fold site of O, with 1 Si at 1.76 Å and 1 Ge at 1.82 Å. Those two atoms are 1.82 Å apart.", "relaxation_energy_eV": {"HSE06": 1.34, "DD-r²SCAN": 1.35, "HISS": 1.36, "r²SCAN": 1.3}, "phonon_energy_meV": {"HSE06": 32, "DD-r²SCAN": 34, "HISS": 33, "r²SCAN": 33}, "Huang_Rhys_factor": {"HSE06": 34.0, "DD-r²SCAN": 32.0, "HISS": 33.0, "r²SCAN": 32.0}}], "electron_capture": {"reaction": "C_O–Ge_Si(0) + e⁻ → C_O–Ge_Si(-1)", "centre": "neutral", "energy_released_eV": {"HSE06": 3.12, "DD-r²SCAN": 3.93, "HISS": 3.39, "r²SCAN": 2.8}, "barrier_rests_on_an_extended_curve_in": "HSE06, DD-r²SCAN, HISS and r²SCAN", "Marcus's_barrier_eV": {"HSE06": 0.58, "DD-r²SCAN": 1.24, "HISS": 0.76, "r²SCAN": 0.44}, "emitted_light_eV": {"HSE06": 1.77, "DD-r²SCAN": 2.59, "HISS": 2.03, "r²SCAN": 1.5}, "its_width_at_0_K_eV": {"HSE06": 0.64, "DD-r²SCAN": 0.64, "HISS": 0.64, "r²SCAN": 0.63}, "absorbed_light_that_frees_the_carrier_eV": {"HSE06": 4.47, "DD-r²SCAN": 5.29, "HISS": 4.76, "r²SCAN": 4.09}, "doubts_on_the_cross_section": "With the coupling at C_O–Ge_Si(0) instead, HSE06 gives 3.9e-22 cm².", "direct_multiphonon_cross_section_at_300_K_cm²": {"HSE06": 5.6e-20, "DD-r²SCAN": 1.6e-24, "HISS": 2.7e-21, "r²SCAN": 9.7e-19}, "its_range_among_the_hybrids_in_decades": 4.5, "in_HSE06": {"coupling_eV_per_u½Å": 0.024, "coupling_taken_at": "C_O–Ge_Si(-1)", "Sommerfeld_factor_at_300_K": 1.0, "coefficient_at_300_K_cm³_per_s": 9.3e-13, "cross_section_cm²": {"150 K": 1.7e-20, "450 K": 2.2e-19}, "its_activation_energy_near_300_K_eV": 0.07}}, "hole_capture": {"reaction": "C_O–Ge_Si(-1) + h⁺ → C_O–Ge_Si(0)", "centre": "attractive", "energy_released_eV": {"HSE06": 4.71, "DD-r²SCAN": 6.65, "HISS": 5.58, "r²SCAN": 3.81}, "barrier_rests_on_an_extended_curve_in": "HSE06 and r²SCAN", "barrier_on_the_curves_eV": {"DD-r²SCAN": "over 2.5", "HISS": "over 2.5"}, "Marcus's_barrier_eV": {"HSE06": 2.09, "DD-r²SCAN": "over 2.5", "HISS": "over 2.5", "r²SCAN": 1.23}, "emitted_light_eV": {"HSE06": 3.35, "DD-r²SCAN": 5.29, "HISS": 4.22, "r²SCAN": 2.52}, "its_width_at_0_K_eV": {"HSE06": 0.64, "DD-r²SCAN": 0.65, "HISS": 0.65, "r²SCAN": 0.63}, "absorbed_light_that_frees_the_carrier_eV": {"HSE06": 6.05, "DD-r²SCAN": 7.99, "HISS": 6.94, "r²SCAN": 5.11}, "doubts_on_the_cross_section": "In HSE06 the capture releases over three times its relaxation energy, where one vibration gives far too little, and other routes usually take over. An attractive centre often captures much faster through its hydrogen-like states.", "direct_multiphonon_cross_section_at_300_K_cm²": {"HSE06": "under 1e-24", "DD-r²SCAN": "under 1e-24", "HISS": "under 1e-24", "r²SCAN": 7.4e-23}, "in_HSE06": {"coupling_eV_per_u½Å": 0.0093, "coupling_taken_at": "C_O–Ge_Si(0)", "Sommerfeld_factor_at_300_K": 63.0}}, "agreement_between_methods": {"the_level_lies": {"in the gap's upper half": "HSE06, DD-r²SCAN, HISS and r²SCAN"}, "the_lower_barrier_on_the_curves_is": {"the electron's": "HSE06, DD-r²SCAN, HISS and r²SCAN"}, "the_electron's_capture_is": {"inverted": "HSE06, DD-r²SCAN, HISS and r²SCAN"}, "the_hole's_capture_is": {"inverted": "HSE06, DD-r²SCAN, HISS and r²SCAN"}, "range_of_λ_among_the_hybrids_as_percent_of_its_mean": 1}, "atoms_in_HSE06": {"orbital_that_takes_the_carrier": "By Löwdin's projections at x = 0.5 and one k-point, which can make like atoms differ, it has 78% on C1 (mostly p) and 5% on Ge1 (mostly p), and 0% on the half of the atoms that is furthest from the defect.", "bonds_and_near_distances_that_change_most_Å_from_0_to_-1": ["Ge1–O1 1.735 → 1.780", "O2–Ge1 1.735 → 1.779", "O3–Ge1 1.737 → 1.776", "Ge1–C1 1.857 → 1.822", "O4–Si1 1.614 → 1.648", "Si1–O5 1.614 → 1.648"], "columns": "atom | place at x = 0, in Å from the defect's middle | move to x = 1, in Å | moments at x = 0 and 1, in μB | Bader charges likewise", "nearest_atoms": ["Ge1 | -0.01 0.65 0.66 | 0.01 -0.14 -0.15 | 0.15 0.10 | 2.42 2.24", "C1 | 0.01 -0.65 -0.66 | -0.27 0.03 -0.23 | 1.45 0.66 | -1.18 -1.63", "O1 | -0.59 2.17 0.06 | -0.01 -0.04 0.03 | 0.01 0.01 | -1.50 -1.52", "O2 | 1.58 0.93 1.29 | -0.03 -0.02 -0.02 | 0.03 0.00 | -1.50 -1.52", "O3 | -0.97 0.08 2.00 | 0.03 -0.05 -0.04 | 0.01 0.02 | -1.50 -1.53", "Si1 | 1.09 -1.92 -1.33 | -0.12 0.09 0.07 | 0.16 0.10 | 3.27 3.22", "O4 | 2.03 -2.44 -0.12 | -0.06 0.05 0.05 | 0.03 0.01 | -1.67 -1.68", "O5 | 2.02 -1.27 -2.49 | -0.02 -0.01 0.05 | 0.03 0.03 | -1.67 -1.68"]}, "curves_in_HSE06": {"columns": "x | Q in u½Å | the cell's energy in eV above its own minimum, of C_O–Ge_Si(0) | of C_O–Ge_Si(-1). Brackets mark a point that the curve leaves out, as one charge's electrons are changing their state there or before it, and a dash one that wasn't obtained.", "points": ["-1.56 | -4.47 | 2.595 | –", "-1.15 | -3.28 | 1.400 | –", "-0.75 | -2.16 | 0.603 | (3.016)", "-0.37 | -1.05 | 0.143 | 1.882", "0.00 | 0.00 | 0.000 | 1.009", "0.25 | 0.72 | 0.065 | 0.569", "0.50 | 1.43 | 0.257 | 0.254", "0.75 | 2.15 | 0.575 | 0.064", "1.00 | 2.86 | 1.020 | 0.000", "1.76 | 5.03 | 3.141 | 0.607", "2.14 | 6.13 | 4.664 | 1.409", "2.54 | 7.26 | (6.484) | 2.610"]}, "host_crystal": {"primitive_cell_Å": ["4.9192 0.0000 0.0000", "-2.4596 4.2602 0.0000", "0.0000 0.0000 5.4160"], "supercell_matrix": [[-2, 1, 0], [-2, -3, 0], [2, 1, 2]], "nearest_image_Å": 13, "means_over_directions_in_r²SCAN": {"optical_permittivity": 2.4, "static_permittivity": 4.5, "mean_longitudinal_optical_phonon_meV": 124}, "masses_of_one_band_and_valley_in_HSE06": {"electron": {"density_of_states": 0.49, "harmonic_mean": 0.49}, "hole": {"density_of_states": 4.2, "harmonic_mean": 3.0}}}, "notes_on_the_results": {"notes_with_values_in_HSE06_unless_they_name_another_method": ["A level that involves a strongly relaxed state can depend on the cell. "]}, "run_times": ["HSE06 relaxation and search for lower electronic states in our DFT code, 3 runs (144 atoms): 20 to 32 s each on one H100.", "HSE06 in our DFT code: both charges' relaxations, the points of both curves, and the searches for lower electronic states (144 atoms): 165 s on one H100.", "HSE06 relaxation of the perfect supercell, and band edges in the primitive cell, in our DFT code (144 atoms): 15 s on one H200.", "HSE06 electron–phonon couplings with the band edges in our DFT code (144 atoms): 145 s on one H100.", "DD-r²SCAN in our DFT code: both charges' relaxations, the points of both curves, and the searches for lower electronic states (144 atoms): 278 s on one H100.", "DD-r²SCAN relaxation of the perfect supercell, and band edges in the primitive cell, in our DFT code (144 atoms): 14 s on one H200.", "HISS in our DFT code: both charges' relaxations, the points of both curves, and the searches for lower electronic states (144 atoms): 359 s on one H100.", "HISS relaxation of the perfect supercell, and band edges in the primitive cell, in our DFT code (144 atoms): 24 s on one H200.", "r²SCAN in our DFT code: both charges' relaxations, the points of both curves, and the searches for lower electronic states (144 atoms): 800 s on 32 vCPUs (AMD EPYC 9755).", "r²SCAN relaxation of the perfect supercell, and band edges in the primitive cell, in our DFT code (144 atoms): 10 s on 32 vCPUs (AMD EPYC)."]}